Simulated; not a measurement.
{"formula": "SnSe1.741Te0.259", "space_group": "P-3m1", "property": "random alloy", "of": {"alloy": "Sn(Se1-xTex)2", "x": 0.13}, "method": {"name": "r²SCAN+rVV10 on a special quasirandom cell of 81 atoms, at 0 K and without the entropy of mixing; the gap is HSE06's without spin–orbit coupling, self-consistent on one k-point, plus what a dense mesh adds in the end members, and with degenerate band edges averaged", "program": "The DFT code, and icet 4.0 for the arrangement", "known_error": "In our tests on 27 semiconductors to which it gave under 1 eV, HSE06 missed the measured gap by 0.2 eV on average."}, "notes": ["The distances are means over each shared site's 3 nearest atoms.", "The formation energy is relative to grey Sn, trigonal Se and trigonal Te.", "Coordinates of k are in the reciprocal axes of the conventional cell."], "caution": "Some of these results are doubtful; see the notes after them.", "structure": {"cell": {"a": 3.864, "c": 6.328}, "sites": [["Sn", "1a", 0, 0, 0], [{"Se": 0.87, "Te": 0.13}, "2d", "1/3", "2/3", 0.2526]], "relaxed_in": "r²SCAN+rVV10", "starting_structure": "one between the relaxed SnSe2 and SnTe2, both begun in the structure of SnSe2, which is a measured one from the Crystallography Open Database"}, "values": {"band_gap_eV": 0.94, "band_gap_with_spin_orbit_eV": 0.9, "gap_type": null, "bowing_at_this_x_eV": null, "end_members_gaps_in_this_structure_eV": {"SnSe2": 1.3}, "mixing_energy_meV_per_atom": 8.1, "interaction_parameter_eV_per_shared_site": 0.108, "formation_energy_eV_per_atom": -0.397, "density_g_per_cm3": 5.87, "volume_Å3_per_atom": 27.27, "volume_above_vegards_law_percent": 0.8, "mean_nearest_neighbour_distances_Å": {"Sn–Se": 2.72, "Sn–Te": 2.9}}, "ground_state": {"method": "r²SCAN+rVV10", "program": "dft", "energy_above_hull_meV_per_atom": 14}, "notes_on_the_results": {"notes": ["The valence top has only 37% of its weight near k = (0.08, 0.08, 0), unlike an end member's, so the gap counts as neither direct nor indirect. It may be narrower in a larger cell.", "The gap with spin–orbit coupling is HSE06's, less the 0.04 eV that the coupling takes from r²SCAN+rVV10's gap in this cell.", "The bowing has no value, since SnTe2 has no gap in this structure.", "Among measured and predicted phases the hull is of SnSe2 (P-3m1), Sn3Te4 (R-3m) and Te, and lies 6 meV per atom below the end members in this structure, from which the mixing energy is taken.", "The structure is the supercell's average, in SnSe2's symmetry, and the atoms lie up to 0.22 Å from its sites. A learned potential took the relaxation's first steps, and DFT finished it."]}, "run_times": {"this_property": ["r²SCAN+rVV10 single point, 3 runs (3 atoms): from 3 s (196 k-points) to 8 s (216 k-points) on 4 vCPUs, summing to 15 s.", "r²SCAN+rVV10 relaxation, 2 runs (3 atoms): 6 s (144 k-points, 6 steps) and 9 s (576 k-points, 4 steps) on 4 vCPUs.", "r²SCAN+rVV10 single point with band energies, 3 runs (3 atoms, 320 k-points): from 4 s (bands at 36 k-points) to 5 s (bands at 62 k-points) on 4 vCPUs, summing to 14 s.", "r²SCAN+rVV10+SOC single point with band energies (3 atoms, 196 k-points, bands at 13 k-points): 6 s on 4 vCPUs (Intel Xeon 6975P-C).", "The learned potential PET-MAD, first guess at the structure, which DFT may not use (3 atoms): 10 s on 4 vCPUs (AMD EPYC).", "r²SCAN+rVV10 single point, 4 runs (3 atoms): from 6 s (144 k-points, spin-polarised) to 9 s (450 k-points, spin-polarised, light settings) on 4 vCPUs (Intel Xeon), summing to 28 s.", "r²SCAN+rVV10 relaxation (3 atoms, 450 k-points, 10 steps): 20 s on 4 vCPUs (Intel Xeon).", "r²SCAN+rVV10 relaxation, 2 runs: 30 s (3 atoms, 2,560 k-points, 9 steps) and 3.3 min (81 atoms, 2×2×2 k-mesh, 6 steps) on 16 vCPUs (Intel Xeon).", "r²SCAN+rVV10 single point with band energies, 2 runs (3 atoms): 4 s (27 k-points, bands at 8 k-points) and 14 s (450 k-points, bands at 258 k-points) on 4 vCPUs (Intel Xeon).", "r²SCAN+rVV10 single point with band energies (81 atoms, 1 k-point, bands at 14 k-points): 3.4 min on 16 vCPUs (Intel Xeon).", "The learned potential PET-MAD, relaxations of the shaken end members, with the choice of their supercell (81 atoms): 57 s on 4 vCPUs (AMD EPYC).", "HSE06 single point with band energies, 3 runs (3 atoms, bands at 8 k-points): from 14 s (240 k-points) to 18 s (196 k-points) on 16 vCPUs (Intel Xeon), summing to 49 s.", "icet and the learned potential PET-MAD, search for a special quasirandom structure, and its relaxation to start DFT from (81 atoms): 55 s on 4 vCPUs (AMD EPYC).", "r²SCAN+rVV10+SOC single point with band energies (3 atoms, 27 k-points, bands at 8 k-points): 7 s on 4 vCPUs (Intel Xeon).", "r²SCAN+rVV10+SOC single point with band energies (81 atoms, 1 k-point, bands at 2 k-points): 5.0 min on 16 vCPUs (Intel Xeon).", "HSE06 single point with unfolded bands (81 atoms, 1 k-point, bands at 6 k-points): 87 min on 32 vCPUs (Intel Xeon).", "Together these used 50 vCPU-hours.", "Of these, the runs added for a random alloy's supercell (methods run: r²SCAN+rVV10, a learned potential, HSE06, r²SCAN+rVV10+SOC) used 50 vCPU-hours.", "A calculation may also rest on runs that weren't added for it.", "Its runs, timed or not, include those on its pure end members."]}}